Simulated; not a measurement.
{"material": "amorphous MgO on InP", "family": "amorphous insulators on silicon, germanium and other cubic channels", "design": {"channel": "InP", "host": "Mg", "guest": null, "share": 0.4, "nitrogen": 0}, "what": "one periodic stack of amorphous MgO and InP(001), with two interfaces", "formula": "In48Mg91O103P40", "method": "A stack is periodic, with two abrupt interfaces on InP(001), and has no native oxide, interlayer, hydrogen or fixed charge. Both of the channel's faces end in In. The insulator has just enough extra anions to take the electrons of the faces' cut bonds. The insulator was melted and quenched between the faces by the learned potential PET-MAD, with every mass set to 25 u, under restraints that keep the channel whole, its back bonds free of anions, the anions apart and the film unpolarised. Then r²SCAN relaxed it for up to about eight steps at one k-point, with the channel's inner planes held, and lined up the two sides by the potentials at their atoms. The insulator's edges are medians over 6 cells of the glass alone, which PET-MAD quenched and r²SCAN relaxed. They are from PBE0 with 1/ε∞ of exact exchange, in one snapshot of PET-MAD's zero-point and 300 K vibrations. The channel's edges are HSE06's at r²SCAN's lattice, with the valence edge raised as spin–orbit coupling raises r²SCAN's. The code is our DFT code, but for the channel's lattice and spin–orbit shift and the glass's ε∞, which are VASP's.", "check_against_measurements": {"summary": "This method failed its check, against internal photoemission from one group on 12 channels and photoemission from seven groups on silicon. Between channels, a change in the insulator's conduction edge over the channel's valence edge was 0.68 eV off (root mean square), where 0.5 was allowed and predicting no change gives 0.70. A change of insulator was 0.69 eV off for electrons, against 0.64, and 0.87 for holes, against 0.92. Without silica, both were about twice as far off as predicting no change. Against internal photoemission, the conduction edges of insulators other than silica lay 0.5 eV too low on silicon, on average, and 0.5 eV too high on germanium. Barriers for holes were 0.7 eV too high on average, and Al₂O₃'s and HfO₂'s on silicon 0.9 to 2.3 eV too high. Nine of the alloy channels weren't compared, SiGe among them. The channel's gap, which the barrier for electrons subtracts, is unchecked, as are the density, the permittivity and the bonds.", "properties": {}}, "caveats": ["The potential feels no long-range field, and it sets where the ions near the interface end up, and so the interface's dipole. Melting eight pairs again in r²SCAN moved their mean barriers by up to 0.7 eV, and the standard errors leave that out.", "A stack has a gap if r²SCAN gives it over 0.3 eV at its one k-point. The others are averaged in, and the mean is unsound if they are the majority.", "By our own rule, a cell is partly crystallised if its cations' strongest Bragg peak is over half a perfect crystal's. Glassy ones have 0.15 to 0.4 of it, and some lie between.", "The hybrid's gaps of these glasses can miss those of real films by about 2 eV either way. Silica's is 9.9 eV against a measured 8.9 (Afanas'ev and Stesmans, 2000)."], "this_stack": {"electron_barrier_ev": 2.109, "hole_barrier_ev": 2.222, "r2scan_gap_at_one_k_point_ev": 1.731}, "mean_of_all_stacks": {"electron_barrier_ev": 2.18, "hole_barrier_ev": 2.151, "percent_with_a_gap": 100.0}, "partly_crystallised": false, "strongest_bragg_peak_of_the_cations": 0.351, "mean_atom_of_the_channel_faces": {"bonds_to_insulator_anions": 2.125, "bonds_to_insulator_cations": 0.562, "bonds_along_the_face": 0.0, "share_with_under_four_bonds": 0.0}, "largest_force_left_ev_angstrom": 0.101, "quench_ps": 14.7, "structure_from_learned_potential": {"lattice_angstrom": [[11.81, 0.0, 0.0], [0.0, 11.81, 0.0], [0.0, 0.0, 33.363]], "sites_fractional": [["In", 0.0009, 0.9916, 0.4309], ["In", 0.2121, 0.2033, 0.4498], ["In", 0.9796, 0.4838, 0.4389], ["In", 0.2046, 0.6893, 0.4477], ["In", 0.5333, 0.0358, 0.4427], ["In", 0.761, 0.2654, 0.4363], ["In", 0.4915, 0.4814, 0.4477], ["In", 0.7906, 0.7818, 0.4422], ["P", 0.1255, 0.3614, 0.4026], ["P", 0.3704, 0.1255, 0.4021], ["P", 0.1342, 0.8547, 0.3996], ["P", 0.3694, 0.6113, 0.4027], ["P", 0.6216, 0.3816, 0.397], ["P", 0.8731, 0.1273, 0.3937], ["P", 0.6267, 0.8765, 0.4028], ["P", 0.8737, 0.6281, 0.3962], ["In", 0.0025, 0.2516, 0.3527], ["In", 0.2521, 0.996, 0.3552], ["In", 0.0013, 0.7483, 0.3524], ["In", 0.2477, 0.4926, 0.3553], ["In", 0.4966, 0.25, 0.3544], ["In", 0.7453, 0.9977, 0.3531], ["In", 0.4947, 0.7455, 0.3572], ["In", 0.7484, 0.5032, 0.3528], ["P", 0.125, 0.125, 0.3097], ["P", 0.375, 0.375, 0.3097], ["P", 0.125, 0.625, 0.3097], ["P", 0.375, 0.875, 0.3097], ["P", 0.625, 0.125, 0.3097], ["P", 0.875, 0.375, 0.3097], ["P", 0.625, 0.625, 0.3097], ["P", 0.875, 0.875, 0.3097], ["In", 0.0, 0.0, 0.2655], ["In", 0.25, 0.25, 0.2655], ["In", 0.0, 0.5, 0.2655], ["In", 0.25, 0.75, 0.2655], ["In", 0.5, 0.0, 0.2655], ["In", 0.75, 0.25, 0.2655], ["In", 0.5, 0.5, 0.2655], ["In", 0.75, 0.75, 0.2655], ["P", 0.125, 0.375, 0.2212], ["P", 0.375, 0.125, 0.2212], ["P", 0.125, 0.875, 0.2212], ["P", 0.375, 0.625, 0.2212], ["P", 0.625, 0.375, 0.2212], ["P", 0.875, 0.125, 0.2212], ["P", 0.625, 0.875, 0.2212], ["P", 0.875, 0.625, 0.2212], ["In", 0.0, 0.25, 0.177], ["In", 0.25, 0.0, 0.177], ["In", 0.0, 0.75, 0.177], ["In", 0.25, 0.5, 0.177], ["In", 0.5, 0.25, 0.177], ["In", 0.75, 0.0, 0.177], ["In", 0.5, 0.75, 0.177], ["In", 0.75, 0.5, 0.177], ["P", 0.125, 0.125, 0.1327], ["P", 0.375, 0.375, 0.1327], ["P", 0.125, 0.625, 0.1327], ["P", 0.375, 0.875, 0.1327], ["P", 0.625, 0.125, 0.1327], ["P", 0.875, 0.375, 0.1327], ["P", 0.625, 0.625, 0.1327], ["P", 0.875, 0.875, 0.1327], ["In", 0.0061, 0.9947, 0.0872], ["In", 0.2526, 0.2472, 0.0872], ["In", 0.0002, 0.5006, 0.0879], ["In", 0.25, 0.7529, 0.0886], ["In", 0.4869, 0.0112, 0.0875], ["In", 0.7496, 0.2565, 0.0885], ["In", 0.5079, 0.4936, 0.0892], ["In", 0.7534, 0.7524, 0.0879], ["P", 0.1121, 0.3611, 0.0444], ["P", 0.3873, 0.1468, 0.0374], ["P", 0.1481, 0.8867, 0.0389], ["P", 0.3712, 0.6136, 0.048], ["P", 0.6513, 0.3991, 0.0405], ["P", 0.8827, 0.1326, 0.0471], ["P", 0.6167, 0.8803, 0.046], ["P", 0.9049, 0.6506, 0.0424], ["In", 0.006, 0.2315, 0.9913], ["In", 0.2521, 0.0345, 0.9906], ["In", 0.0515, 0.7478, 0.9904], ["In", 0.2503, 0.4759, 0.0056], ["In", 0.5224, 0.2997, 0.9903], ["In", 0.7275, 0.0358, 0.0103], ["In", 0.512, 0.7272, 0.0088], ["In", 0.7776, 0.5454, 0.9957], ["Mg", 0.9519, 0.1313, 0.6954], ["O", 0.7835, 0.1158, 0.7014], ["O", 0.6434, 0.1653, 0.4667], ["O", 0.7967, 0.3422, 0.555], ["O", 0.3597, 0.3755, 0.9731], ["O", 0.6955, 0.6886, 0.7906], ["Mg", 0.5111, 0.0505, 0.9399], ["Mg", 0.3421, 0.8051, 0.7269], ["Mg", 0.6494, 0.3986, 0.8927], ["O", 0.0233, 0.2442, 0.865], ["O", 0.8237, 0.9651, 0.6284], ["O", 0.7703, 0.6963, 0.4933], ["O", 0.5685, 0.4199, 0.9434], ["O", 0.2748, 0.3243, 0.8861], ["O", 0.6444, 0.5689, 0.8803], ["O", 0.2708, 0.7826, 0.9031], ["O", 0.055, 0.1991, 0.735], ["O", 0.2843, 0.0966, 0.757], ["Mg", 0.7221, 0.9037, 0.5871], ["Mg", 0.8644, 0.7102, 0.7922], ["O", 0.4727, 0.7534, 0.8568], ["Mg", 0.2463, 0.0012, 0.8111], ["Mg", 0.1579, 0.887, 0.5797], ["Mg", 0.7143, 0.5528, 0.8233], ["Mg", 0.3281, 0.0792, 0.5342], ["O", 0.0241, 0.7343, 0.7772], ["O", 0.5764, 0.9027, 0.9196], ["Mg", 0.4445, 0.5144, 0.6142], ["O", 0.6764, 0.3205, 0.7118], ["O", 0.7173, 0.024, 0.5439], ["O", 0.4971, 0.8268, 0.756], ["O", 0.4174, 0.3626, 0.4876], ["O", 0.8836, 0.1685, 0.9487], ["Mg", 0.4944, 0.1987, 0.6057], ["O", 0.4648, 0.1489, 0.895], ["O", 0.0082, 0.4886, 0.6221], ["Mg", 0.7471, 0.0978, 0.9277], ["Mg", 0.3281, 0.3551, 0.6553], ["O", 0.3531, 0.5496, 0.8931], ["Mg", 0.2848, 0.2763, 0.7539], ["Mg", 0.0661, 0.3699, 0.7456], ["Mg", 0.8697, 0.4528, 0.5938], ["Mg", 0.7621, 0.4758, 0.5144], ["O", 0.2252, 0.9513, 0.5291], ["Mg", 0.7981, 0.0219, 0.8381], ["O", 0.604, 0.6259, 0.7075], ["O", 0.9808, 0.7099, 0.6713], ["Mg", 0.4084, 0.9864, 0.6319], ["Mg", 0.808, 0.6071, 0.8937], ["O", 0.4888, 0.3523, 0.6353], ["Mg", 0.4846, 0.5686, 0.8546], ["O", 0.2548, 0.0447, 0.663], ["Mg", 0.8071, 0.4068, 0.7568], ["Mg", 0.6824, 0.4813, 0.691], ["Mg", 0.1426, 0.258, 0.9099], ["O", 0.3013, 0.6985, 0.4965], ["O", 0.1889, 0.0174, 0.8711], ["Mg", 0.4045, 0.4009, 0.9164], ["Mg", 0.6655, 0.6241, 0.6098], ["Mg", 0.7765, 0.258, 0.6632], ["O", 0.3631, 0.1053, 0.5891], ["Mg", 0.9058, 0.8404, 0.8802], ["Mg", 0.3024, 0.7293, 0.8494], ["O", 0.0648, 0.5027, 0.8761], ["O", 0.3592, 0.9797, 0.9436], ["O", 0.9543, 0.7829, 0.5832], ["O", 0.1958, 0.3055, 0.6241], ["O", 0.5149, 0.825, 0.5207], ["O", 0.4412, 0.6931, 0.9531], ["Mg", 0.6427, 0.3655, 0.6018], ["O", 0.219, 0.4244, 0.7531], ["Mg", 0.3178, 0.5329, 0.7787], ["O", 0.3829, 0.2897, 0.7988], ["Mg", 0.6534, 0.0441, 0.6475], ["O", 0.2185, 0.604, 0.8213], ["O", 0.939, 0.2177, 0.6452], ["O", 0.5953, 0.5287, 0.4964], ["Mg", 0.1527, 0.9173, 0.6714], ["O", 0.1443, 0.611, 0.5711], ["O", 0.6529, 0.9091, 0.6845], ["O", 0.345, 0.7737, 0.5762], ["O", 0.4773, 0.5417, 0.7958], ["Mg", 0.2149, 0.1389, 0.6165], ["Mg", 0.8786, 0.7998, 0.6352], ["O", 0.0973, 0.0451, 0.5897], ["Mg", 0.338, 0.0469, 0.8879], ["Mg", 0.0518, 0.6356, 0.8391], ["O", 0.7441, 0.7118, 0.6501], ["Mg", 0.3319, 0.7343, 0.635], ["O", 0.1767, 0.8039, 0.6306], ["O", 0.5614, 0.2698, 0.5532], ["O", 0.1172, 0.1149, 0.9593], ["Mg", 0.7355, 0.2542, 0.8309], ["O", 0.3443, 0.4743, 0.5616], ["O", 0.0369, 0.3452, 0.9437], ["Mg", 0.8439, 0.0275, 0.5093], ["Mg", 0.1008, 0.0848, 0.5288], ["O", 0.5883, 0.2008, 0.8066], ["Mg", 0.0129, 0.879, 0.8093], ["Mg", 0.8475, 0.7117, 0.546], ["Mg", 0.5502, 0.6594, 0.7614], ["O", 0.2918, 0.5234, 0.6476], ["O", 0.9476, 0.3609, 0.7859], ["O", 0.7143, 0.1295, 0.8734], ["Mg", 0.1877, 0.7332, 0.7735], ["Mg", 0.5753, 0.7592, 0.6701], ["Mg", 0.5611, 0.9769, 0.5381], ["Mg", 0.1391, 0.8721, 0.8979], ["Mg", 0.2247, 0.4742, 0.8638], ["O", 0.1516, 0.599, 0.9663], ["O", 0.0768, 0.1037, 0.4687], ["O", 0.6985, 0.4057, 0.7995], ["O", 0.286, 0.8378, 0.8044], ["Mg", 0.2134, 0.5277, 0.7033], ["O", 0.4641, 0.0627, 0.5014], ["O", 0.4957, 0.1078, 0.6583], ["O", 0.2872, 0.6488, 0.7358], ["Mg", 0.0473, 0.0845, 0.8573], ["O", 0.5582, 0.9414, 0.5985], ["Mg", 0.288, 0.6475, 0.934], ["Mg", 0.7211, 0.191, 0.5602], ["O", 0.8626, 0.3786, 0.4732], ["O", 0.7961, 0.9583, 0.9598], ["Mg", 0.4993, 0.4367, 0.5369], ["O", 0.8276, 0.8199, 0.7366], ["Mg", 0.2901, 0.6325, 0.5492], ["Mg", 0.9694, 0.1892, 0.7867], ["Mg", 0.9459, 0.5457, 0.677], ["Mg", 0.5285, 0.2517, 0.6898], ["Mg", 0.9103, 0.2796, 0.9078], ["Mg", 0.2583, 0.3615, 0.5262], ["O", 0.5005, 0.6738, 0.6256], ["O", 0.4057, 0.0326, 0.83], ["O", 0.9315, 0.1369, 0.5401], ["O", 0.5886, 0.5072, 0.579], ["Mg", 0.0448, 0.5474, 0.5311], ["O", 0.1766, 0.8643, 0.728], ["O", 0.5061, 0.3889, 0.8635], ["Mg", 0.1774, 0.4672, 0.5998], ["O", 0.5259, 0.103, 0.7347], ["O", 0.6267, 0.9351, 0.8256], ["Mg", 0.6289, 0.8164, 0.8683], ["Mg", 0.7097, 0.8541, 0.7829], ["Mg", 0.533, 0.3718, 0.8031], ["O", 0.6614, 0.672, 0.9749], ["Mg", 0.0017, 0.8055, 0.7212], ["Mg", 0.6846, 0.1653, 0.7513], ["Mg", 0.4022, 0.2615, 0.8557], ["Mg", 0.7638, 0.6866, 0.7088], ["O", 0.622, 0.1384, 0.9708], ["Mg", 0.3588, 0.1113, 0.7017], ["O", 0.0911, 0.3873, 0.5348], ["Mg", 0.3466, 0.8376, 0.5205], ["Mg", 0.5655, 0.5876, 0.9356], ["O", 0.7557, 0.4376, 0.6385], ["Mg", 0.5115, 0.7858, 0.5809], ["Mg", 0.6185, 0.6948, 0.5143], ["O", 0.8788, 0.5887, 0.8363], ["O", 0.8259, 0.5317, 0.7187], ["O", 0.069, 0.0347, 0.7991], ["Mg", 0.0501, 0.3416, 0.6501], ["O", 0.9982, 0.9711, 0.6976], ["O", 0.8716, 0.546, 0.9432], ["O", 0.85, 0.8676, 0.8191], ["O", 0.367, 0.276, 0.7034], ["Mg", 0.4442, 0.1373, 0.7837], ["Mg", 0.4581, 0.8759, 0.8117], ["O", 0.051, 0.7913, 0.8578], ["O", 0.0246, 0.853, 0.9418], ["O", 0.2403, 0.2019, 0.5119], ["O", 0.6801, 0.1968, 0.6185], ["Mg", 0.0628, 0.6832, 0.6153], ["O", 0.8045, 0.3632, 0.8743], ["O", 0.6889, 0.7452, 0.5683], ["O", 0.0651, 0.4466, 0.6957], ["Mg", 0.4256, 0.8277, 0.9182], ["Mg", 0.5677, 0.0829, 0.8507], ["Mg", 0.9569, 0.0105, 0.9429], ["Mg", 0.9455, 0.4147, 0.8429], ["Mg", 0.5275, 0.9476, 0.7158], ["Mg", 0.9448, 0.3032, 0.5263], ["O", 0.0754, 0.5929, 0.4737], ["Mg", 0.5143, 0.2257, 0.4998], ["O", 0.7692, 0.7671, 0.8969], ["O", 0.8819, 0.5519, 0.5459], ["O", 0.9249, 0.0041, 0.8829], ["Mg", 0.0312, 0.5061, 0.9342], ["O", 0.8139, 0.1415, 0.7941], ["Mg", 0.7088, 0.8242, 0.9466], ["O", 0.8791, 0.9187, 0.4682], ["Mg", 0.1292, 0.0396, 0.741], ["Mg", 0.9401, 0.0848, 0.6042], ["O", 0.4141, 0.8521, 0.6749], ["Mg", 0.8112, 0.9501, 0.6972]]}, "structure_after_r2scan": {"lattice_angstrom": [[11.81, 0.0, 0.0], [0.0, 11.81, 0.0], [0.0, 0.0, 33.363]], "sites_fractional": [["In", 0.9991, 0.9927, 0.4316], ["In", 0.2106, 0.2046, 0.4514], ["In", 0.9773, 0.4784, 0.4422], ["In", 0.1947, 0.6865, 0.4484], ["In", 0.5288, 0.0352, 0.4429], ["In", 0.7542, 0.2624, 0.4352], ["In", 0.4846, 0.4789, 0.4481], ["In", 0.7901, 0.7798, 0.4416], ["P", 0.1241, 0.3615, 0.4038], ["P", 0.367, 0.1258, 0.4024], ["P", 0.1318, 0.8547, 0.4002], ["P", 0.3646, 0.6133, 0.4037], ["P", 0.6172, 0.3831, 0.3965], ["P", 0.871, 0.1265, 0.3937], ["P", 0.6245, 0.8761, 0.403], ["P", 0.8748, 0.6241, 0.3971], ["In", 0.0024, 0.2518, 0.3534], ["In", 0.2508, 0.9949, 0.3557], ["In", 0.0001, 0.7469, 0.353], ["In", 0.2466, 0.4921, 0.3559], ["In", 0.4944, 0.2483, 0.3548], ["In", 0.7435, 0.9959, 0.3533], ["In", 0.493, 0.7445, 0.3576], ["In", 0.7481, 0.503, 0.3531], ["P", 0.125, 0.125, 0.3097], ["P", 0.375, 0.375, 0.3097], ["P", 0.125, 0.625, 0.3097], ["P", 0.375, 0.875, 0.3097], ["P", 0.625, 0.125, 0.3097], ["P", 0.875, 0.375, 0.3097], ["P", 0.625, 0.625, 0.3097], ["P", 0.875, 0.875, 0.3097], ["In", 0.0, 0.0, 0.2655], ["In", 0.25, 0.25, 0.2655], ["In", 0.0, 0.5, 0.2655], ["In", 0.25, 0.75, 0.2655], ["In", 0.5, 0.0, 0.2655], ["In", 0.75, 0.25, 0.2655], ["In", 0.5, 0.5, 0.2655], ["In", 0.75, 0.75, 0.2655], ["P", 0.125, 0.375, 0.2212], ["P", 0.375, 0.125, 0.2212], ["P", 0.125, 0.875, 0.2212], ["P", 0.375, 0.625, 0.2212], ["P", 0.625, 0.375, 0.2212], ["P", 0.875, 0.125, 0.2212], ["P", 0.625, 0.875, 0.2212], ["P", 0.875, 0.625, 0.2212], ["In", 0.0, 0.25, 0.177], ["In", 0.25, 0.0, 0.177], ["In", 0.0, 0.75, 0.177], ["In", 0.25, 0.5, 0.177], ["In", 0.5, 0.25, 0.177], ["In", 0.75, 0.0, 0.177], ["In", 0.5, 0.75, 0.177], ["In", 0.75, 0.5, 0.177], ["P", 0.125, 0.125, 0.1327], ["P", 0.375, 0.375, 0.1327], ["P", 0.125, 0.625, 0.1327], ["P", 0.375, 0.875, 0.1327], ["P", 0.625, 0.125, 0.1327], ["P", 0.875, 0.375, 0.1327], ["P", 0.625, 0.625, 0.1327], ["P", 0.875, 0.875, 0.1327], ["In", 0.0057, 0.9934, 0.0867], ["In", 0.2496, 0.2476, 0.0865], ["In", 0.9994, 0.4994, 0.0875], ["In", 0.2512, 0.7498, 0.0891], ["In", 0.4883, 0.0099, 0.0867], ["In", 0.7494, 0.2554, 0.0887], ["In", 0.5077, 0.493, 0.0891], ["In", 0.7509, 0.7553, 0.087], ["P", 0.1044, 0.3565, 0.043], ["P", 0.3829, 0.1446, 0.0382], ["P", 0.1443, 0.8757, 0.0403], ["P", 0.3681, 0.6092, 0.0479], ["P", 0.6471, 0.3942, 0.0408], ["P", 0.8818, 0.1335, 0.0475], ["P", 0.6184, 0.8837, 0.044], ["P", 0.8978, 0.6452, 0.0426], ["In", 0.0003, 0.2217, 0.9882], ["In", 0.2485, 0.023, 0.9937], ["In", 0.0446, 0.7348, 0.9921], ["In", 0.2461, 0.4708, 0.0059], ["In", 0.5154, 0.2948, 0.9913], ["In", 0.7285, 0.0481, 0.0064], ["In", 0.508, 0.7281, 0.0102], ["In", 0.7681, 0.5388, 0.9961], ["Mg", 0.9381, 0.1266, 0.6982], ["O", 0.7685, 0.1069, 0.7], ["O", 0.6342, 0.1681, 0.4661], ["O", 0.7872, 0.3317, 0.553], ["O", 0.3527, 0.3684, 0.9738], ["O", 0.6852, 0.6788, 0.791], ["Mg", 0.5071, 0.0524, 0.9405], ["Mg", 0.3337, 0.8028, 0.7294], ["Mg", 0.6369, 0.3936, 0.8937], ["O", 0.9943, 0.2316, 0.8565], ["O", 0.8138, 0.9572, 0.6291], ["O", 0.7592, 0.6988, 0.4925], ["O", 0.5597, 0.4166, 0.9448], ["O", 0.2654, 0.3279, 0.8828], ["O", 0.6349, 0.565, 0.8816], ["O", 0.2654, 0.7794, 0.9034], ["O", 0.042, 0.1955, 0.7379], ["O", 0.2715, 0.092, 0.7589], ["Mg", 0.7129, 0.899, 0.5866], ["Mg", 0.8528, 0.7043, 0.7916], ["O", 0.4665, 0.7538, 0.8578], ["Mg", 0.2366, 0.9963, 0.8126], ["Mg", 0.1818, 0.8923, 0.5815], ["Mg", 0.7046, 0.5467, 0.8245], ["Mg", 0.3245, 0.0796, 0.5346], ["O", 0.0152, 0.7222, 0.7782], ["O", 0.575, 0.9055, 0.9199], ["Mg", 0.4335, 0.5089, 0.6153], ["O", 0.6668, 0.3141, 0.7126], ["O", 0.7093, 0.0178, 0.5431], ["O", 0.498, 0.8217, 0.7574], ["O", 0.4086, 0.3618, 0.4877], ["O", 0.8692, 0.1516, 0.95], ["Mg", 0.488, 0.1888, 0.6069], ["O", 0.4542, 0.1515, 0.8966], ["O", 0.9961, 0.4715, 0.6204], ["Mg", 0.7663, 0.0522, 0.9187], ["Mg", 0.319, 0.3487, 0.6567], ["O", 0.3531, 0.5476, 0.8967], ["Mg", 0.2686, 0.2719, 0.7547], ["Mg", 0.0501, 0.3684, 0.7451], ["Mg", 0.8571, 0.4412, 0.5926], ["Mg", 0.7516, 0.4656, 0.5137], ["O", 0.2227, 0.9522, 0.5274], ["Mg", 0.7794, 0.015, 0.8318], ["O", 0.5922, 0.6151, 0.7078], ["O", 0.9706, 0.7035, 0.6703], ["Mg", 0.4034, 0.9814, 0.6335], ["Mg", 0.7959, 0.604, 0.8955], ["O", 0.4792, 0.3451, 0.6367], ["Mg", 0.4782, 0.5661, 0.8555], ["O", 0.2473, 0.0394, 0.6644], ["Mg", 0.7885, 0.3997, 0.7548], ["Mg", 0.6724, 0.4732, 0.6885], ["Mg", 0.108, 0.3077, 0.89], ["O", 0.291, 0.6925, 0.4975], ["O", 0.1774, 0.0087, 0.8731], ["Mg", 0.3964, 0.3919, 0.917], ["Mg", 0.6504, 0.6216, 0.6078], ["Mg", 0.7673, 0.2518, 0.6616], ["O", 0.3552, 0.0967, 0.5904], ["Mg", 0.8939, 0.8333, 0.8786], ["Mg", 0.298, 0.7326, 0.8492], ["O", 0.0632, 0.4783, 0.8748], ["O", 0.3547, 0.9789, 0.945], ["O", 0.9309, 0.7738, 0.5837], ["O", 0.1882, 0.3012, 0.6246], ["O", 0.5036, 0.822, 0.5197], ["O", 0.4344, 0.6987, 0.9549], ["Mg", 0.6292, 0.3574, 0.6018], ["O", 0.2035, 0.4215, 0.7548], ["Mg", 0.3071, 0.5277, 0.7791], ["O", 0.3714, 0.2885, 0.7982], ["Mg", 0.651, 0.0388, 0.6497], ["O", 0.2133, 0.6052, 0.8228], ["O", 0.9311, 0.2063, 0.6465], ["O", 0.5876, 0.5242, 0.4973], ["Mg", 0.1422, 0.9151, 0.6732], ["O", 0.1326, 0.6068, 0.5734], ["O", 0.6463, 0.8985, 0.6855], ["O", 0.33, 0.7806, 0.5765], ["O", 0.465, 0.5381, 0.7971], ["Mg", 0.2089, 0.1351, 0.6179], ["Mg", 0.8604, 0.7889, 0.6356], ["O", 0.0957, 0.0397, 0.5904], ["Mg", 0.3233, 0.0513, 0.891], ["Mg", 0.0433, 0.628, 0.8381], ["O", 0.7298, 0.6974, 0.6502], ["Mg", 0.3238, 0.7329, 0.637], ["O", 0.17, 0.8041, 0.632], ["O", 0.5491, 0.265, 0.5538], ["O", 0.0961, 0.0801, 0.9698], ["Mg", 0.7218, 0.2501, 0.8299], ["O", 0.3321, 0.4734, 0.5625], ["O", 0.0182, 0.3303, 0.9385], ["Mg", 0.8402, 0.0178, 0.5105], ["Mg", 0.0965, 0.0799, 0.5292], ["O", 0.5743, 0.1975, 0.8083], ["Mg", 0.0027, 0.8693, 0.8084], ["Mg", 0.8318, 0.7042, 0.5454], ["Mg", 0.5399, 0.6499, 0.7616], ["O", 0.2838, 0.5179, 0.6494], ["O", 0.9299, 0.3625, 0.7847], ["O", 0.7104, 0.1218, 0.8718], ["Mg", 0.1791, 0.729, 0.7738], ["Mg", 0.5653, 0.7503, 0.6705], ["Mg", 0.5526, 0.9725, 0.5377], ["Mg", 0.13, 0.8622, 0.8989], ["Mg", 0.2299, 0.4832, 0.8635], ["O", 0.1455, 0.5884, 0.9659], ["O", 0.0748, 0.1049, 0.4692], ["O", 0.6866, 0.4024, 0.7996], ["O", 0.2824, 0.8351, 0.803], ["Mg", 0.2038, 0.5232, 0.7042], ["O", 0.4587, 0.0614, 0.5011], ["O", 0.4898, 0.1006, 0.6602], ["O", 0.2798, 0.6443, 0.7368], ["Mg", 0.0337, 0.071, 0.8592], ["O", 0.5485, 0.937, 0.5982], ["Mg", 0.2832, 0.6479, 0.9359], ["Mg", 0.7099, 0.1837, 0.5599], ["O", 0.8534, 0.3734, 0.4725], ["O", 0.7957, 0.9413, 0.9629], ["Mg", 0.4871, 0.4337, 0.5375], ["O", 0.8192, 0.8069, 0.7368], ["Mg", 0.277, 0.6323, 0.5508], ["Mg", 0.9589, 0.1924, 0.7912], ["Mg", 0.9372, 0.5375, 0.6745], ["Mg", 0.5179, 0.2474, 0.6906], ["Mg", 0.8848, 0.2565, 0.9053], ["Mg", 0.2445, 0.3631, 0.5264], ["O", 0.486, 0.6716, 0.6248], ["O", 0.3951, 0.0311, 0.8323], ["O", 0.9284, 0.128, 0.5401], ["O", 0.576, 0.4999, 0.5804], ["Mg", 0.0321, 0.5441, 0.5329], ["O", 0.1649, 0.857, 0.7293], ["O", 0.4962, 0.3862, 0.8637], ["Mg", 0.1686, 0.4687, 0.6047], ["O", 0.5148, 0.0944, 0.7365], ["O", 0.6191, 0.9322, 0.8254], ["Mg", 0.622, 0.8149, 0.8689], ["Mg", 0.6885, 0.8423, 0.7804], ["Mg", 0.5214, 0.3691, 0.8028], ["O", 0.6521, 0.6646, 0.9757], ["Mg", 0.9927, 0.7955, 0.7212], ["Mg", 0.6737, 0.1579, 0.7502], ["Mg", 0.3935, 0.2588, 0.8546], ["Mg", 0.753, 0.6755, 0.7087], ["O", 0.6074, 0.1401, 0.974], ["Mg", 0.349, 0.1048, 0.7037], ["O", 0.0766, 0.3848, 0.5268], ["Mg", 0.3381, 0.8351, 0.5181], ["Mg", 0.55, 0.5835, 0.9366], ["O", 0.7468, 0.4201, 0.6379], ["Mg", 0.4989, 0.7841, 0.5801], ["Mg", 0.6078, 0.6929, 0.5127], ["O", 0.8703, 0.5839, 0.8385], ["O", 0.816, 0.5221, 0.7162], ["O", 0.058, 0.0242, 0.8012], ["Mg", 0.04, 0.3313, 0.6497], ["O", 0.987, 0.9668, 0.7001], ["O", 0.865, 0.5436, 0.944], ["O", 0.8396, 0.8608, 0.8188], ["O", 0.3557, 0.2697, 0.7049], ["Mg", 0.4318, 0.1344, 0.7845], ["Mg", 0.4521, 0.876, 0.8121], ["O", 0.0413, 0.7843, 0.858], ["O", 0.0216, 0.8358, 0.9433], ["O", 0.2368, 0.2024, 0.5135], ["O", 0.6697, 0.1882, 0.6179], ["Mg", 0.0526, 0.6942, 0.6143], ["O", 0.7896, 0.358, 0.8743], ["O", 0.6735, 0.7407, 0.5675], ["O", 0.0578, 0.4411, 0.6944], ["Mg", 0.4196, 0.8304, 0.9186], ["Mg", 0.5572, 0.0811, 0.852], ["Mg", 0.9589, 0.9912, 0.9492], ["Mg", 0.9221, 0.4137, 0.8409], ["Mg", 0.5197, 0.9419, 0.7153], ["Mg", 0.935, 0.2938, 0.5237], ["O", 0.0632, 0.5975, 0.4758], ["Mg", 0.5054, 0.2249, 0.4995], ["O", 0.7594, 0.7636, 0.8981], ["O", 0.8673, 0.5448, 0.5456], ["O", 0.9102, 0.9955, 0.8877], ["Mg", 0.0208, 0.4955, 0.9347], ["O", 0.8019, 0.1396, 0.7918], ["Mg", 0.7001, 0.8153, 0.9492], ["O", 0.8775, 0.9164, 0.4677], ["Mg", 0.115, 0.0356, 0.7435], ["Mg", 0.9363, 0.0737, 0.6054], ["O", 0.4064, 0.847, 0.677], ["Mg", 0.8044, 0.941, 0.6981]]}, "definitions": "The barrier for holes is the channel's valence edge less the insulator's, and that for electrons is the insulator's conduction edge less the channel's. By our own rule, the glass's valence edge passes over one filled level for every 20 anions, which in oxides usually puts it 0.2 to 0.7 eV under the highest, and with nitrogen can put it further. Its conduction edge passes over up to as many empty levels that are spread over fewer than ten atoms.", "run_times": ["r²SCAN and HSE06 on the channel's crystal in our DFT code (8 atoms): 28 s on 16 vCPUs (AMD EPYC).", "melt, quench and vibrations of the glass with PET-MAD, 6 runs (132 atoms): 2,167 to 2,276 s each on 4 vCPUs (AMD EPYC).", "r²SCAN relaxation of the glass in our DFT code, 6 runs (132 atoms): 111 to 925 s each on 16 vCPUs (AMD EPYC, Intel Xeon).", "levels of the glass in our DFT code, once with HSE06 and twice with dielectric-dependent PBE0, 6 runs (132 atoms): 323 to 548 s each on 16 vCPUs (AMD EPYC).", "melt and quench of the insulator on the channel with PET-MAD, 10 runs (282 atoms): 941 to 1,641 s each on 16 vCPUs (AMD EPYC, Intel Xeon).", "r²SCAN relaxation of the stack in our DFT code, 10 runs (282 atoms): 175 to 472 s each on 16 vCPUs (AMD EPYC, Intel Xeon)."]}